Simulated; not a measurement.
{"formula": "Ca6Pt5Ag", "space_group": "Cmmm", "property": "optical response and colour of a metal", "method": {"name": "r²SCAN", "program": "dft", "known_error": "In our tests on 21 metals, its reflectance near 633 nm missed the measured one by 4 percentage points in the median, but by 19 to 28 in copper, TiN and AuAl₂, and in an earlier test by 38 in VN."}, "notes": ["The spectrum is that of independent particles, without local fields or spin–orbit coupling. The free electrons' damping isn't calculated, but taken as 0.1 eV. The transitions between bands are smeared by 0.1 eV, and their lifetimes, which would smooth peaks and dips, are left out.", "A reflectance is a flat surface's at normal incidence, and the colour is that of its mirror reflection in daylight. They and ε are means over polarisations. The film is free-standing and has that mean ε, and the sunlight is AM1.5G. The sphere is far smaller than the wavelength, and a value for a range is a mean over photon energy.", "The lowest plasmon is taken as the first energy at which ε₁ rises through zero with an ε₂ under 2, or under 5 if that zero is sharp. The strongest peak of energy loss can lie far higher. Over 8 eV ε₁ often grazes zero, so the plasmon can be many eV wide, and another zero could have counted. Its energy hasn't been tested against measurement."], "values": {"unscreened_plasma_energy_of_free_electrons_eV": 3.96, "polarisation_of_plasmon_and_onset": "none, as they are those of the mean ε", "lowest_plasmon_eV": 10.33, "interband_onset_eV": null, "reflectance_percent": {"450 nm": 56, "550 nm": 67, "633 nm": 74, "650 nm": 75}, "permittivity_at_633_nm": {"ε1": -14, "ε2": 13}, "interband_ε2": {"0.5 eV": 28, "0.75 eV": 31, "1 eV": 45, "1.25 eV": 52, "1.5 eV": 36, "2 eV": 12, "3 eV": 5.7, "5 eV": 4.2}, "plasmonic_quality_−ε1/ε2_at_633_nm": 1.1, "colour_CIELAB": {"L*": 86, "a*": 1, "b*": 10, "C*": 10}, "sunlight_absorbed_by_an_opaque_piece_percent": 33, "daylight_through_a_10_nm_film_percent": 36, "width_of_hyperbolic_range_eV": 0.0, "absorption_of_a_small_sphere_in_water_um2_per_um3": {"400 to 700 nm": 30, "700 to 1350 nm": 3.2}, "mean_interband_ε2_from_800_to_2500_nm": 40}, "structure": {"cell": {"a": 4.929, "b": 14.829, "c": 7.02}, "sites": [["Ca", "4k", 0, 0, 0.2382], ["Ca", "8n", 0, 0.3286, 0.2453], ["Pt", "2b", 0.5, 0, 0], ["Pt", "4i", 0, 0.1657, 0], ["Pt", "4j", 0, 0.1601, 0.5], ["Ag", "2c", 0.5, 0, 0.5]], "relaxed_in": "r²SCAN", "starting_structure": "a calculated one from the Alexandria database"}, "ground_state": {"method": "r²SCAN", "program": "dft", "energy_above_hull_meV_per_atom": 37, "magnetic_order": "none"}, "notes_on_the_results": {"notes": ["The free electrons' plasma energy is 3.96 eV (4.0 along a, 3.9 along b and 4.0 along c). The mean ε₁ first rises through zero at 0.67 eV, but with an ε₂ of 33 that is too damped to count as a plasmon. The lowest zero that is sharp, or has little loss, is the plasmon at 10.33 eV.", "Up to 8 eV, the mean ε₂ of the transitions between bands has local peaks of 54 at 1.2 eV and 6.3 at 5.7 eV. It is already over 1 at 0.3 eV, the lowest energy that is looked at, so no onset is given. A clear window, in which it stays under 1 just above the plasmon, is looked for only where the plasmon lies under 5 eV.", "Between 0.5 and 5 eV, a small sphere of it in water absorbs with its most prominent peak at 3.60 eV, where its cross-section for each volume is 66 μm² per μm³ and ε is −1.3 + 4.7i. The sphere's plasmon needs ε₁ near −3.5 and a small ε₂.", "From 5.78 eV to 5.86 eV, ε₁ is negative for one polarisation and positive for another, and that is the widest of several such stretches. But to count as hyperbolic it has to be larger in size than ε₂ in both, and no such range is 0.05 eV wide. Within that stretch it comes nearest at 5.80 eV, where ε is −0.13 + 6.0i along a, 0.58 + 5.9i along b and 1.0 + 5.8i along c."]}, "run_times": {"this_property": ["r²SCAN single point with independent-particle optics (12 atoms, 216 k-points, 108-point k-mesh for the optics, 214 bands, k·p interpolation between the k-points): 2.8 min on 4 vCPUs (AMD EPYC)."]}}